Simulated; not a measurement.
{"formula": "Y2Ge2O7", "space_group": "P-1", "property": "refractive index and optical absorption", "method": {"name": "r²SCAN by independent particles, moved to HSE06's gap, without excitons, local fields, phonons or spin–orbit coupling", "program": "dft", "known_error": "In our tests on 54 crystals with direct gaps over 1.2 eV, it missed the refractive index measured below the gap by 3% on average, while Abbe numbers were about a quarter too high, and absorption near the edge was often only half the measured."}, "notes": ["The remaining notes are on the crystal's structure and ground state.", "The gap in r²SCAN is typically 20 to 30% too narrow, by our tests."], "structure": {"cell": {"a": 6.774, "b": 6.773, "c": 12.308, "alpha": 96.08, "beta": 91.44, "gamma": 91.88}, "sites": [["Y", "2i", 0.0409, 0.3348, 0.1138], ["Y", "2i", 0.1131, 0.1095, 0.3615], ["Y", "2i", 0.3101, 0.8354, 0.1161], ["Y", "2i", 0.3871, 0.1778, 0.6344], ["Ge", "2i", 0.1284, 0.6348, 0.3775], ["Ge", "2i", 0.1664, 0.1389, 0.8856], ["Ge", "2i", 0.3849, 0.7032, 0.5964], ["Ge", "2i", 0.4908, 0.6546, 0.8283], ["O", "2i", 0.0011, 0.3336, 0.9191], ["O", "2i", 0.0053, 0.0275, 0.1873], ["O", "2i", 0.0548, 0.2068, 0.571], ["O", "2i", 0.0543, 0.4142, 0.3019], ["O", "2i", 0.2217, 0.889, 0.6289], ["O", "2i", 0.2335, 0.0889, 0.0165], ["O", "2i", 0.2954, 0.7095, 0.9131], ["O", "2i", 0.2775, 0.8039, 0.3125], ["O", "2i", 0.2859, 0.5527, 0.4802], ["O", "2i", 0.3362, 0.4977, 0.1218], ["O", "2i", 0.3715, 0.2026, 0.8153], ["O", "2i", 0.4046, 0.528, 0.6926], ["O", "2i", 0.4157, 0.1604, 0.4503], ["O", "2i", 0.3889, 0.1436, 0.2242]], "relaxed_in": "r²SCAN", "starting_structure": "a calculated one from the Materials Project"}, "values": {"refractive_index_at_long_wavelengths": 1.84, "electronic_permittivity": 3.38, "refractive_index_at_589_nm": 1.86, "refractive_index_at_589_nm_by_polarisation": {"at 39° from c": 1.85, "at 27° from b": 1.86, "at 35° from a": 1.87}, "birefringence_at_long_wavelengths": 0.022, "birefringence_at_589_nm": 0.023, "abbe_number": 50, "onset_of_direct_absorption_at_1_per_μm_eV": 5.63, "onset_above_band_gap_eV": 0.23, "onset_of_direct_absorption_at_10_per_μm_eV": 6.59, "direct_absorption_at_589_nm_per_μm": 0, "efficiency_of_an_ideal_solar_cell_0.5_μm_thick_by_direct_absorption_percent": 0.0}, "measured": ["Measured on Y2Ge2O7 (P41212): refractive index 1.84."], "ground_state": {"method": "r²SCAN", "program": "dft", "energy_above_hull_meV_per_atom": 31, "magnetic_order": "none"}, "notes_on_the_results": {"notes": ["Every transition is moved up by 1.10 eV, which makes the least direct gap 5.53 eV, as in HSE06. The band gap in HSE06 is 5.40 eV, and without phonons nothing is absorbed between the two.", "The transition across r²SCAN's least direct gap, at Γ, is weak: its Kane energy 2|p|²/m is 0.83 eV, as a mean over polarisations. The first transition at that point whose mean Kane energy is 1 eV or more lies 0.27 eV higher.", "Some polarisation reaches 1 per μm at 5.55 eV, and at 5.81 eV all of them do, a spread of 0.27 eV. The first polarisation lies at 46° from c and the last at 42° from c, 88° apart.", "Up to 13 eV, the mean ε₂, smoothed by 0.1 eV, has peaks of 4.5 at 9.0 eV and 4.4 at 11.3 eV.", "The onsets share the error of HSE06's gap. In our tests on crystals other than halides to which it gave 4 to 6 eV, HSE06 missed 14 measured band gaps by 0.4 eV on average, nearly always too narrow, and 28 edges of absorption by as much, either way.", "The remaining notes are on the crystal's structure and ground state.", "The crystal lies 31 meV per atom above another structure of this formula, one from the Materials Project in space group Fd-3m.", "Another structure of this formula, a measured one (COD 2016209) in space group P4_32_12, lies 23 meV per atom below the crystal."]}, "run_times": {"this_property": ["HSE06 single point with band energies (44 atoms, 12 k-points, bands at 6 k-points): 50 s on 16 vCPUs (Intel Xeon).", "r²SCAN single point with independent-particle optics (44 atoms, 32 k-points, 348 bands, k·p interpolation between the k-points): 66 s on 16 vCPUs (AMD EPYC).", "r²SCAN single point with independent-particle optics (44 atoms, 32 k-points, 1 k-point for the optics, 113 empty bands): 29 s on 16 vCPUs (AMD EPYC).", "Together these used 39 vCPU-minutes."]}}